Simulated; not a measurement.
{"material": "amorphous SiO₂/largely crystalline HfO₂ with an oxide layer of 50% Ac and 50% Ge", "family": "dipole layers between amorphous silica and largely crystalline hafnia", "design": {"dopant": "Ge", "codopant": "Ac", "share": 50}, "added_cations_1e14_per_cm2": {"Ac": 3.63, "Ge": 3.63}, "method": "Learned potentials made this structure. NEP89 quenched the two films, and PET-MAD relaxed them, and then, with every mass set to 25 u, melted the middle of the stack at 5000 K, held it at 3200 K for 4.5 ps, cooled it to 1400 K in 9 ps and then to 100 K, and relaxed it. r²SCAN at 500 eV (PAW, Γ point, dipole correction) then relaxed it for up to 12 steps, towards 0.12 eV/Å. Atoms tagged 0 stayed where the potentials put them, and those tagged 2 moved as one body. The undoped stacks' and crystalline oxides' values were calculated beforehand in the DFT code, with the same PAW files. A threshold shift is the vacuum step of a blank, which is the same stack with a layer of HfO₂, less this stack's.", "check_against_measurements": "This method missed its check: for six elements, differences between mean shifts were 0.32 V off, where 0.25 was allowed and predicting no change gives 0.44. That supports a large change's direction, and not its size. The other quantities are unchecked. No measured shift was compared for Ac. No measured shift was compared for Ge.", "limits": "There is no silicon channel, gate metal or fixed charge, and the layer was put at the interface by hand. The potentials have no explicit long-range electrostatics. PET-MAD's energies favour large dipoles more than r²SCAN's do, so it probably exaggerates differences between layers. The slab's free faces can set its gap. The melt's height is fixed by an assumed volume for each oxide, which the added thickness mostly repeats.", "note": "This is one small glass. Its step scatters from glass to glass by 0.6 to 1.2 V, depending on the layer, so only the mean of many is a prediction. A state's shares are as the DFT code divides it among the atoms, and another division would give other shares.", "zero_of_the_shifts": "The blank only adds HfO₂ to HfO₂, which should shift nothing, yet its vacuum step lies 0.26 ± 0.05 V from that of the stack with no layer, for an unknown cause. So the zero of these shifts is unsure by about that much, and those from the blank were mostly more negative than the measured ones.", "threshold_shift_of_all_cells_V": {"mean": -0.442, "standard_error": 0.082, "cells": 124, "mean_from_the_stack_with_no_layer": -0.177}, "r2SCAN": {"vacuum_step_hafnia_less_silica_eV": -1.124, "slab_gap_eV": 4.057, "highest_filled_state_shares": {"O": 0.95, "Si": 0.0, "Hf": 0.03, "Ac": 0.01, "Ge": 0.0}, "lowest_empty_state_shares": {"O": 0.59, "Si": 0.02, "Hf": 0.09, "Ac": 0.05, "Ge": 0.25}, "threshold_shift_V": -0.272, "largest_force_left_eV_per_angstrom": 0.529, "dopants": {"Ac": {"effective_coordination_number": 5.61, "oxygen_bond_angstrom": 2.531, "share_of_its_oxygens_on_Si": 0.33, "share_of_its_oxygens_on_Hf": 0.52}, "Ge": {"effective_coordination_number": 3.94, "oxygen_bond_angstrom": 1.756, "share_of_its_oxygens_on_Si": 0.2, "share_of_its_oxygens_on_Hf": 0.6}}, "Si_O_Si_bridges": 46, "oxygens_on_one_Si": 6, "O_O_bonds": 0}, "structure_from_the_learned_potentials": {"cell_angstrom": [10.5, 10.5, 29.0], "elements": "O O Si O Si O O O O O Si Si O O O O O O O Si O O Si O O O O O Si O O O O Si O Si O Si O O Si O O O Si O O O Si O Si Si Si Si Si O O O O O O O O O Si Si Si Si O Si O Si O O O Hf O O O O O O O Hf Hf O O O O O Hf Hf O O O O O O Hf Hf O O Hf O Hf O O Hf Hf O Hf Hf O O Hf O Hf O O Hf O O O O O O Hf O Hf O O Hf O O O Hf O Hf Hf O O Hf Hf O Ac O O Ac O Ac O O O Ac Ge O O O O Ge O Ge O O O Ge", "tags": "1110110010000111110001001100101010111010100110110100000000110000011111112122121211122221112122111121111112211221122212222121222211221112112221121111111111111111111111", "positions_angstrom": [[3.961, 5.202, 12.057], [1.944, 5.149, 9.573], [1.926, 0.584, 9.255], [2.556, 7.418, 8.489], [10.398, 2.766, 10.186], [9.245, 6.658, 13.744], [2.048, 0.667, 7.662], [3.734, 3.728, 5.728], [1.43, 9.562, 9.677], [0.396, 8.59, 7.444], [4.088, 7.032, 8.139], [5.14, 9.681, 6.61], [4.251, 5.845, 7.051], [10.269, 3.998, 9.144], [4.286, 2.455, 12.127], [6.629, 3.421, 12.146], [0.458, 7.26, 9.863], [0.685, 5.898, 11.986], [7.866, 5.01, 7.34], [4.957, 4.532, 6.413], [5.914, 10.472, 7.811], [8.176, 0.043, 9.145], [1.022, 4.642, 8.302], [4.654, 8.32, 7.349], [3.145, 0.707, 10.265], [6.336, 8.91, 9.963], [7.579, 8.41, 7.64], [7.849, 2.363, 8.079], [9.789, 5.529, 12.711], [9.134, 9.117, 5.568], [8.644, 5.092, 11.685], [1.551, 3.405, 7.39], [7.113, 4.297, 9.699], [1.189, 8.236, 8.793], [10.203, 4.187, 13.631], [1.536, 6.321, 10.67], [2.843, 7.179, 11.18], [7.139, 3.821, 8.159], [4.982, 8.018, 11.983], [9.204, 5.132, 5.196], [3.893, 3.834, 12.912], [6.347, 9.361, 5.534], [3.873, 10.435, 5.937], [2.371, 3.673, 13.464], [6.188, 9.125, 11.557], [7.524, 7.031, 5.453], [6.207, 5.986, 11.538], [0.701, 1.556, 9.549], [2.306, 0.413, 6.078], [5.357, 10.479, 11.963], [7.704, 5.474, 5.791], [7.001, 9.549, 8.634], [0.225, 5.644, 5.584], [2.143, 3.384, 5.848], [7.676, 8.526, 6.015], [5.615, 3.677, 7.63], [6.231, 4.824, 5.384], [2.024, 1.841, 5.345], [4.741, 6.574, 9.552], [8.939, 2.203, 10.542], [0.423, 7.21, 5.128], [0.58, 5.734, 7.178], [1.295, 9.807, 5.413], [1.266, 4.502, 5.02], [0.193, 8.676, 5.853], [4.606, 6.506, 11.201], [7.119, 4.678, 11.261], [7.817, 1.571, 9.558], [3.795, 5.898, 16.549], [0.892, 3.147, 13.116], [6.11, 1.508, 13.681], [5.87, 1.886, 12.041], [9.236, 6.907, 22.146], [0.765, 7.702, 16.337], [7.486, 9.66, 23.919], [5.739, 8.371, 23.54], [6.034, 2.628, 18.78], [2.24, 4.387, 21.956], [3.937, 8.297, 20.033], [3.99, 1.977, 23.978], [7.385, 8.12, 20.053], [5.614, 5.5, 18.457], [0.49, 5.541, 20.336], [9.242, 3.128, 23.544], [0.488, 0.543, 22.445], [5.744, 4.379, 21.959], [0.492, 1.977, 23.973], [6.996, 8.53, 15.053], [4.001, 0.352, 20.285], [7.477, 0.176, 20.229], [9.237, 8.372, 23.538], [9.101, 9.351, 19.844], [3.983, 9.661, 23.914], [7.487, 7.22, 23.966], [3.93, 5.586, 20.29], [9.024, 8.007, 18.208], [2.097, 5.825, 18.402], [7.552, 5.194, 20.133], [7.488, 5.788, 22.44], [9.444, 4.276, 19.833], [7.253, 2.995, 15.699], [0.699, 1.65, 13.701], [5.747, 9.404, 19.822], [3.867, 3.009, 20.065], [2.319, 9.655, 19.766], [3.985, 7.222, 23.966], [3.988, 4.417, 23.912], [2.261, 4.281, 19.875], [0.304, 1.488, 18.534], [0.483, 9.663, 23.91], [3.986, 5.79, 22.44], [7.399, 6.69, 18.424], [9.459, 5.539, 18.236], [7.492, 1.975, 23.981], [3.988, 0.543, 22.452], [0.49, 4.418, 23.907], [4.068, 6.895, 18.584], [5.742, 9.63, 21.961], [2.238, 6.91, 22.142], [5.742, 3.126, 23.546], [2.241, 1.658, 22.157], [3.494, 8.169, 14.909], [5.738, 6.904, 22.149], [2.807, 3.406, 17.865], [2.235, 9.633, 21.956], [9.24, 4.382, 21.956], [2.241, 3.129, 23.542], [5.741, 1.654, 22.164], [4.147, 1.676, 18.448], [1.822, 10.184, 15.307], [9.238, 1.658, 22.16], [7.489, 0.54, 22.453], [1.013, 4.732, 16.034], [7.42, 6.082, 16.484], [4.822, 1.905, 16.354], [2.237, 8.374, 23.535], [0.493, 0.317, 20.301], [5.595, 4.17, 19.897], [0.487, 5.792, 22.434], [7.492, 4.416, 23.914], [9.232, 9.633, 21.959], [0.338, 7.098, 18.206], [8.524, 8.579, 13.993], [0.488, 7.222, 23.962], [7.406, 1.16, 17.445], [5.746, 7.947, 18.086], [4.823, 4.012, 14.286], [5.508, 6.73, 15.079], [0.667, 3.031, 19.826], [3.072, 9.763, 12.052], [9.403, 0.094, 18.288], [2.768, 8.512, 17.795], [0.642, 8.371, 19.681], [9.158, 4.397, 16.044], [2.266, 8.603, 16.054], [6.489, 1.556, 10.505], [0.01, 1.75, 16.431], [2.226, 0.71, 18.362], [9.546, 10.12, 14.687], [5.696, 2.591, 15.01], [0.696, 3.149, 11.527], [0.369, 0.655, 15.139], [5.431, 0.088, 18.224], [7.601, 8.965, 12.299], [9.069, 2.865, 18.403], [2.471, 4.812, 16.864]]}, "structure_after_r2SCAN": {"cell_angstrom": [10.5, 10.5, 29.0], "elements": "O O Si O Si O O O O O Si Si O O O O O O O Si O O Si O O O O O Si O O O O Si O Si O Si O O Si O O O Si O O O Si O Si Si Si Si Si O O O O O O O O O Si Si Si Si O Si O Si O O O Hf O O O O O O O Hf Hf O O O O O Hf Hf O O O O O O Hf Hf O O Hf O Hf O O Hf Hf O Hf Hf O O Hf O Hf O O Hf O O O O O O Hf O Hf O O Hf O O O Hf O Hf Hf O O Hf Hf O Ac O O Ac O Ac O O O Ac Ge O O O O Ge O Ge O O O Ge", "tags": "1110110010000111110001001100101010111010100110110100000000110000011111112122121211122221112122111121111112211221122212222121222211221112112221121111111111111111111111", "positions_angstrom": [[3.857, 5.201, 11.973], [1.943, 5.144, 9.55], [1.774, 0.617, 9.245], [2.556, 7.418, 8.489], [10.324, 2.72, 10.019], [9.226, 6.535, 13.662], [2.048, 0.667, 7.662], [3.734, 3.728, 5.728], [1.451, 9.55, 9.672], [0.396, 8.59, 7.444], [4.088, 7.032, 8.139], [5.14, 9.681, 6.61], [4.251, 5.845, 7.051], [10.215, 4.003, 9.044], [4.284, 2.485, 11.946], [6.68, 3.37, 12.096], [0.443, 7.251, 9.84], [0.702, 5.859, 11.938], [7.866, 5.01, 7.34], [4.957, 4.532, 6.413], [5.914, 10.472, 7.811], [8.172, 0.035, 9.163], [1.022, 4.642, 8.302], [4.654, 8.32, 7.349], [2.808, 0.928, 10.385], [6.344, 8.846, 9.921], [7.579, 8.41, 7.64], [7.849, 2.363, 8.079], [9.786, 5.464, 12.597], [9.134, 9.117, 5.568], [8.63, 5.113, 11.552], [1.551, 3.405, 7.39], [7.044, 4.334, 9.669], [1.189, 8.236, 8.793], [10.169, 4.014, 13.357], [1.538, 6.322, 10.634], [2.832, 7.191, 11.13], [7.139, 3.821, 8.159], [4.967, 7.986, 11.955], [9.204, 5.132, 5.196], [3.83, 3.804, 12.763], [6.347, 9.361, 5.534], [3.873, 10.435, 5.937], [2.317, 3.58, 13.335], [6.153, 9.086, 11.506], [7.524, 7.031, 5.453], [6.137, 5.927, 11.6], [0.382, 1.417, 9.296], [2.306, 0.413, 6.078], [5.316, 10.452, 11.801], [7.704, 5.474, 5.791], [7.001, 9.549, 8.634], [0.225, 5.644, 5.584], [2.143, 3.384, 5.848], [7.676, 8.526, 6.015], [5.615, 3.677, 7.63], [6.231, 4.824, 5.384], [2.024, 1.841, 5.345], [4.755, 6.562, 9.535], [8.876, 2.26, 10.541], [0.423, 7.21, 5.128], [0.58, 5.734, 7.178], [1.295, 9.807, 5.413], [1.266, 4.502, 5.02], [0.193, 8.676, 5.853], [4.551, 6.509, 11.169], [7.096, 4.667, 11.232], [7.803, 1.567, 9.537], [3.635, 5.799, 16.063], [0.891, 3.048, 12.807], [6.046, 1.428, 13.507], [5.835, 1.87, 11.909], [9.121, 6.584, 21.632], [0.587, 7.915, 15.758], [7.372, 9.336, 23.405], [5.624, 8.048, 23.026], [5.903, 2.292, 18.316], [2.126, 4.064, 21.442], [3.82, 8.018, 19.548], [3.876, 1.654, 23.464], [7.324, 7.82, 19.55], [5.49, 5.212, 17.939], [0.371, 5.226, 19.864], [9.128, 2.805, 23.03], [0.373, 0.22, 21.931], [5.63, 4.056, 21.445], [0.377, 1.654, 23.459], [7.058, 8.508, 15.006], [3.877, 0.056, 19.794], [7.384, -0.133, 19.665], [9.122, 8.049, 23.024], [9.045, 9.054, 19.292], [3.869, 9.338, 23.4], [7.373, 6.896, 23.452], [3.828, 5.294, 19.793], [8.877, 7.773, 17.606], [1.986, 5.721, 17.996], [7.412, 4.896, 19.654], [7.373, 5.465, 21.926], [9.321, 4.002, 19.343], [7.039, 2.778, 15.572], [0.695, 1.503, 13.238], [5.642, 9.101, 19.313], [3.699, 2.759, 19.482], [2.202, 9.363, 19.239], [3.871, 6.898, 23.452], [3.873, 4.093, 23.397], [2.11, 4.066, 19.358], [0.202, 1.264, 18.075], [0.369, 9.339, 23.396], [3.872, 5.467, 21.926], [7.296, 6.404, 17.953], [9.287, 5.316, 17.8], [7.378, 1.652, 23.466], [3.874, 0.22, 21.938], [0.375, 4.095, 23.393], [3.966, 6.629, 18.108], [5.627, 9.306, 21.447], [2.124, 6.586, 21.628], [5.628, 2.802, 23.032], [2.126, 1.334, 21.643], [3.393, 8.143, 14.403], [5.623, 6.58, 21.635], [2.514, 3.275, 17.309], [2.121, 9.31, 21.442], [9.126, 4.059, 21.442], [2.126, 2.806, 23.028], [5.627, 1.331, 21.65], [4.014, 1.387, 17.953], [1.873, 10.178, 14.76], [9.124, 1.335, 21.646], [7.375, 0.217, 21.939], [0.727, 5.162, 15.783], [7.302, 5.838, 16.005], [4.51, 1.676, 15.943], [2.122, 8.05, 23.021], [0.371, -0.005, 19.803], [5.472, 3.865, 19.369], [0.373, 5.469, 21.92], [7.378, 4.093, 23.4], [9.118, 9.31, 21.445], [0.176, 6.885, 17.457], [8.56, 8.482, 13.931], [0.374, 6.899, 23.448], [7.291, 0.737, 16.952], [5.647, 7.675, 17.619], [4.76, 3.964, 14.122], [5.446, 6.688, 14.669], [0.554, 2.757, 19.389], [2.988, 9.79, 12.119], [9.374, -0.178, 17.744], [2.735, 8.342, 17.275], [0.534, 8.068, 19.018], [8.982, 4.095, 15.675], [2.209, 8.583, 15.583], [6.425, 1.577, 10.379], [0.087, 1.746, 16.003], [2.099, 0.449, 17.867], [9.48, 10.157, 14.405], [5.522, 2.488, 14.806], [0.818, 3.113, 11.219], [0.382, 0.615, 14.738], [5.26, -0.225, 17.731], [7.549, 8.872, 12.275], [8.96, 2.579, 17.949], [2.281, 4.76, 16.412]]}, "run_times": ["melt and quench of 2 cells with the learned potential PET-MAD, 64 runs (166 atoms): 2,563 to 6,130 s each on 4 vCPUs (AMD EPYC, Intel Xeon).", "r²SCAN relaxation, 128 runs (166 atoms): 280 to 3,673 s each on 16 vCPUs (AMD EPYC, Intel Xeon).", "HSE06 single point, 4 runs (166 atoms): 729 to 1,142 s each on 16 vCPUs (AMD EPYC)."]}